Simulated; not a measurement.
{"material": "amorphous SiO₂/largely crystalline HfO₂ with an oxide layer of 75% Ba and 25% Ti", "family": "dipole layers between amorphous silica and largely crystalline hafnia", "design": {"dopant": "Ba", "codopant": "Ti", "share": 25}, "added_cations_1e14_per_cm2": {"Ba": 5.44, "Ti": 1.81}, "method": "Learned potentials made this structure. NEP89 quenched the two films, and PET-MAD relaxed them, and then, with every mass set to 25 u, melted the middle of the stack at 5000 K, held it at 3200 K for 4.5 ps, cooled it to 1400 K in 9 ps and then to 100 K, and relaxed it. r²SCAN at 500 eV (PAW, Γ point, dipole correction) then relaxed it for up to 12 steps, towards 0.12 eV/Å. Atoms tagged 0 stayed where the potentials put them, and those tagged 2 moved as one body. The undoped stacks' and crystalline oxides' values were calculated beforehand in the DFT code, with the same PAW files. A threshold shift is the vacuum step of a blank, which is the same stack with a layer of HfO₂, less this stack's.", "check_against_measurements": "This method missed its check: for six elements, differences between mean shifts were 0.32 V off, where 0.25 was allowed and predicting no change gives 0.44. That supports a large change's direction, and not its size. The other quantities are unchecked. No measured shift was compared for Ba. Measured with Ti alone, in other stacks: about +0.25 V for 1 nm of its oxide (Maeng et al., Applied Physics Letters 96, 082905, 2010).", "limits": "There is no silicon channel, gate metal or fixed charge, and the layer was put at the interface by hand. The potentials have no explicit long-range electrostatics. PET-MAD's energies favour large dipoles more than r²SCAN's do, so it probably exaggerates differences between layers. The slab's free faces can set its gap. The melt's height is fixed by an assumed volume for each oxide, which the added thickness mostly repeats.", "note": "This is one small glass. Its step scatters from glass to glass by 0.6 to 1.2 V, depending on the layer, so only the mean of many is a prediction. A state's shares are as the DFT code divides it among the atoms, and another division would give other shares.", "zero_of_the_shifts": "The blank only adds HfO₂ to HfO₂, which should shift nothing, yet its vacuum step lies 0.26 ± 0.05 V from that of the stack with no layer, for an unknown cause. So the zero of these shifts is unsure by about that much, and those from the blank were mostly more negative than the measured ones.", "threshold_shift_of_all_cells_V": {"mean": -1.033, "standard_error": 0.081, "cells": 127, "mean_from_the_stack_with_no_layer": -0.768}, "r2SCAN": {"vacuum_step_hafnia_less_silica_eV": -1.809, "slab_gap_eV": 3.584, "highest_filled_state_shares": {"Si": 0.04, "O": 0.95, "Hf": 0.0, "Ba": 0.01, "Ti": 0.0}, "lowest_empty_state_shares": {"Si": 0.0, "O": 0.4, "Hf": 0.6, "Ba": 0.0, "Ti": 0.0}, "threshold_shift_V": 0.958, "largest_force_left_eV_per_angstrom": 0.047, "dopants": {"Ba": {"effective_coordination_number": 4.97, "oxygen_bond_angstrom": 2.678, "share_of_its_oxygens_on_Si": 0.45, "share_of_its_oxygens_on_Hf": 0.45}, "Ti": {"effective_coordination_number": 3.87, "oxygen_bond_angstrom": 1.835, "share_of_its_oxygens_on_Si": 0.29, "share_of_its_oxygens_on_Hf": 0.29}}, "Si_O_Si_bridges": 43, "oxygens_on_one_Si": 10, "O_O_bonds": 0}, "structure_from_the_learned_potentials": {"cell_angstrom": [10.5, 10.5, 30.0], "elements": "Si O Si O O O O O O Si O O O O Si Si O Si O Si O O O O Si O Si Si O O Si O O Si Si Si O O O Si O Si O O O Si Si Si Si O O O O O O O O O O O Si Si O O Si O O Si O O O O O O O Hf Hf O O Hf O O O Hf O O Hf O Hf O O Hf O Hf O O Hf Hf O O Hf O O Hf O O O O Hf Hf Hf O O O O O Hf O Hf O O O O O O O O Hf Hf O O O Hf Hf Hf O O O O O O Hf Hf O Ba O O O O O Ba Ba O O Ba Ba O O Ti O Ba Ti", "tags": "000101000011010100011110011110011111011001010010000110010001110111100011112121111121212121212111112212112121222211122122222112111221221212221222111111111111111111", "positions_angstrom": [[9.522, 5.212, 6.643], [1.116, 10.161, 7.853], [8.882, 2.516, 6.636], [2.501, 9.194, 11.755], [2.77, 6.05, 5.81], [6.644, 9.64, 19.373], [8.828, 3.955, 5.859], [6.67, 3.954, 9.209], [2.35, 8.626, 5.928], [1.227, 9.735, 6.263], [0.652, 5.466, 12.581], [9.344, 0.346, 14.791], [7.623, 1.512, 6.369], [4.482, 8.166, 10.389], [9.323, 7.994, 6.582], [3.388, 4.519, 9.385], [2.025, 3.406, 5.548], [4.542, 7.228, 9.093], [2.175, 1.933, 7.598], [2.472, 0.301, 11.489], [8.9, 1.539, 11.074], [0.532, 1.77, 9.554], [0.85, 0.581, 11.804], [5.944, 7.46, 8.274], [6.15, 8.318, 6.894], [4.701, 8.228, 12.981], [7.765, 0.456, 14.594], [9.944, 7.959, 9.67], [2.749, 0.485, 9.871], [8.635, 5.38, 8.01], [1.447, 2.0, 6.141], [7.304, 1.188, 13.209], [7.274, 10.179, 10.961], [6.784, 0.728, 17.174], [1.463, 5.966, 11.281], [10.496, 1.77, 11.082], [1.71, 0.561, 5.42], [4.206, 3.167, 9.758], [6.938, 9.553, 14.746], [3.375, 7.465, 6.378], [9.518, 6.581, 5.8], [7.428, 1.179, 11.616], [7.717, 8.217, 6.475], [4.46, 5.716, 9.645], [3.365, 7.484, 8.004], [2.111, 4.739, 6.524], [10.476, 4.067, 13.219], [8.258, 4.146, 8.985], [6.875, 0.624, 7.535], [3.033, 4.495, 7.819], [9.944, 7.774, 8.088], [5.303, 0.134, 17.244], [0.281, 3.043, 11.991], [5.924, 9.937, 6.987], [8.842, 2.826, 8.234], [9.962, 9.58, 10.012], [4.935, 7.755, 5.923], [0.576, 4.932, 7.022], [10.242, 9.147, 5.894], [0.458, 7.014, 10.474], [8.316, 9.676, 9.83], [5.751, 2.692, 9.619], [5.98, 1.523, 8.527], [8.288, 7.972, 10.02], [3.639, 8.082, 11.792], [8.855, 4.492, 10.411], [8.099, 10.275, 17.335], [1.67, 0.915, 8.751], [10.326, 1.927, 6.264], [8.086, 10.448, 8.38], [2.05, 4.818, 10.272], [2.8, 6.687, 11.866], [6.662, 6.743, 18.83], [6.976, 1.674, 18.547], [1.419, 4.71, 24.575], [1.403, 10.293, 19.024], [8.424, 6.155, 23.045], [10.092, 9.213, 18.869], [4.758, 8.851, 20.694], [10.184, 7.815, 20.471], [10.282, 1.256, 18.92], [1.404, 1.148, 20.936], [6.667, 2.319, 22.569], [10.384, 2.546, 20.452], [1.412, 2.267, 24.512], [4.949, 4.782, 17.118], [3.168, 3.562, 24.151], [1.335, 6.402, 20.886], [6.669, 3.569, 24.156], [8.428, 4.974, 17.028], [4.922, 9.961, 24.572], [3.126, 2.382, 20.473], [10.166, 7.562, 22.554], [3.153, 7.598, 20.428], [8.402, 1.489, 20.821], [3.235, 6.013, 19.113], [8.536, 10.436, 19.337], [4.686, 10.213, 19.148], [6.672, 10.289, 22.758], [8.425, 9.967, 24.57], [6.527, 2.483, 20.377], [3.172, 5.033, 22.76], [1.597, 8.491, 15.033], [6.652, 7.911, 20.518], [10.168, 10.288, 22.748], [4.978, 1.121, 20.834], [3.167, 2.312, 22.564], [1.438, 4.15, 17.357], [4.922, 0.904, 23.05], [10.172, 8.816, 24.138], [1.42, 0.901, 23.037], [10.161, 2.316, 22.558], [1.646, 3.668, 20.194], [1.673, 6.958, 17.228], [8.428, 6.474, 20.891], [8.42, 2.274, 24.521], [4.922, 6.152, 23.048], [6.502, 6.725, 14.431], [3.173, 8.814, 24.142], [6.682, 7.567, 22.563], [3.176, 7.561, 22.559], [3.174, 10.285, 22.751], [4.916, 4.713, 24.58], [9.784, 4.057, 19.352], [1.48, 8.906, 20.545], [1.421, 7.519, 24.507], [3.095, 1.064, 18.981], [1.284, 5.37, 18.818], [8.391, 5.481, 18.902], [8.432, 7.523, 24.52], [6.671, 5.04, 22.766], [4.247, 8.046, 15.838], [8.42, 0.908, 23.043], [1.421, 6.147, 23.041], [5.14, 5.262, 18.966], [4.915, 2.27, 24.525], [6.985, 4.26, 19.719], [4.927, 7.52, 24.518], [8.421, 4.718, 24.576], [10.171, 5.034, 22.756], [5.008, 6.388, 20.926], [6.677, 8.817, 24.148], [10.167, 3.563, 24.147], [1.423, 9.961, 24.562], [6.77, 4.359, 15.358], [0.845, 3.56, 14.498], [6.284, 2.163, 11.057], [10.101, 6.621, 18.808], [8.94, 4.358, 13.596], [1.529, 10.068, 17.046], [1.57, 0.73, 14.431], [2.663, 5.264, 15.507], [3.282, 1.067, 12.588], [4.68, 3.51, 19.966], [9.916, 2.873, 16.62], [7.721, 5.972, 11.885], [8.509, 9.016, 20.816], [3.206, 8.907, 18.678], [5.59, 8.204, 14.596], [7.109, 1.524, 15.763], [9.706, 8.456, 16.269], [2.496, 8.437, 16.534]]}, "structure_after_r2SCAN": {"cell_angstrom": [10.5, 10.5, 30.0], "elements": "Si O Si O O O O O O Si O O O O Si Si O Si O Si O O O O Si O Si Si O O Si O O Si Si Si O O O Si O Si O O O Si Si Si Si O O O O O O O O O O O Si Si O O Si O O Si O O O O O O O Hf Hf O O Hf O O O Hf O O Hf O Hf O O Hf O Hf O O Hf Hf O O Hf O O Hf O O O O Hf Hf Hf O O O O O Hf O Hf O O O O O O O O Hf Hf O O O Hf Hf Hf O O O O O O Hf Hf O Ba O O O O O Ba Ba O O Ba Ba O O Ti O Ba Ti", "tags": "000101000011010100011110011110011111011001010010000110010001110111100011112121111121212121212111112212112121222211122122222112111221221212221222111111111111111111", "positions_angstrom": [[9.522, 5.212, 6.643], [1.116, 10.161, 7.853], [8.882, 2.516, 6.636], [2.53, 9.243, 11.785], [2.77, 6.05, 5.81], [6.738, 9.658, 19.34], [8.828, 3.955, 5.859], [6.67, 3.954, 9.209], [2.35, 8.626, 5.928], [1.227, 9.735, 6.263], [0.654, 5.468, 12.572], [9.412, 0.253, 14.726], [7.623, 1.512, 6.369], [4.471, 8.173, 10.384], [9.323, 7.994, 6.582], [3.392, 4.52, 9.381], [2.025, 3.406, 5.548], [4.542, 7.228, 9.093], [2.175, 1.933, 7.598], [2.494, 0.342, 11.476], [8.9, 1.513, 11.056], [0.529, 1.772, 9.541], [0.868, 0.594, 11.781], [5.944, 7.46, 8.274], [6.15, 8.318, 6.894], [4.697, 8.222, 12.983], [7.832, 0.376, 14.55], [9.932, 7.961, 9.666], [2.761, 0.494, 9.859], [8.635, 5.38, 8.01], [1.447, 2.0, 6.141], [7.345, 1.138, 13.192], [7.251, 10.167, 10.939], [6.89, 0.694, 17.138], [1.46, 5.974, 11.27], [10.492, 1.768, 11.064], [1.71, 0.561, 5.42], [4.21, 3.171, 9.767], [7.02, 9.465, 14.702], [3.375, 7.465, 6.378], [9.518, 6.581, 5.8], [7.429, 1.158, 11.598], [7.717, 8.217, 6.475], [4.462, 5.718, 9.643], [3.365, 7.484, 8.004], [2.111, 4.739, 6.524], [10.51, 4.055, 13.21], [8.258, 4.146, 8.985], [6.875, 0.624, 7.535], [3.033, 4.495, 7.819], [9.944, 7.774, 8.088], [5.404, 0.12, 17.202], [0.269, 3.049, 11.964], [5.924, 9.937, 6.987], [8.842, 2.826, 8.234], [9.947, 9.573, 10.032], [4.935, 7.755, 5.923], [0.576, 4.932, 7.022], [10.242, 9.147, 5.894], [0.438, 7.011, 10.476], [8.303, 9.668, 9.82], [5.754, 2.692, 9.62], [5.98, 1.523, 8.527], [8.276, 7.966, 9.999], [3.637, 8.101, 11.79], [8.861, 4.477, 10.408], [8.19, 10.229, 17.296], [1.67, 0.915, 8.751], [10.326, 1.927, 6.264], [8.086, 10.448, 8.38], [2.058, 4.828, 10.272], [2.784, 6.716, 11.86], [6.756, 6.76, 18.758], [7.091, 1.672, 18.482], [1.52, 4.757, 24.505], [1.497, 10.303, 18.952], [8.525, 6.202, 22.975], [10.192, 9.232, 18.815], [4.848, 8.87, 20.64], [10.277, 7.829, 20.398], [10.387, 1.28, 18.842], [1.504, 1.176, 20.866], [6.768, 2.366, 22.499], [10.486, 2.567, 20.374], [1.513, 2.313, 24.442], [5.021, 4.758, 17.065], [3.269, 3.609, 24.082], [1.424, 6.424, 20.814], [6.77, 3.616, 24.086], [8.494, 4.973, 16.955], [5.023, 10.007, 24.502], [3.227, 2.4, 20.396], [10.267, 7.609, 22.484], [3.251, 7.613, 20.353], [8.508, 1.514, 20.758], [3.33, 6.014, 19.061], [8.636, 10.448, 19.289], [4.776, 10.225, 19.099], [6.773, 10.336, 22.688], [8.526, 10.014, 24.5], [6.627, 2.505, 20.311], [3.273, 5.08, 22.69], [1.736, 8.456, 14.966], [6.75, 7.925, 20.448], [10.269, 10.335, 22.678], [5.07, 1.147, 20.766], [3.268, 2.359, 22.494], [1.537, 4.151, 17.297], [5.023, 0.95, 22.98], [10.273, 8.863, 24.068], [1.521, 0.947, 22.967], [10.262, 2.363, 22.488], [1.749, 3.677, 20.104], [1.764, 6.94, 17.164], [8.526, 6.496, 20.818], [8.521, 2.321, 24.451], [5.023, 6.198, 22.978], [6.48, 6.618, 14.328], [3.274, 8.861, 24.072], [6.783, 7.614, 22.493], [3.276, 7.607, 22.489], [3.275, 10.332, 22.681], [5.017, 4.759, 24.51], [9.89, 4.088, 19.287], [1.583, 8.925, 20.474], [1.522, 7.566, 24.437], [3.188, 1.079, 18.905], [1.372, 5.379, 18.744], [8.481, 5.495, 18.819], [8.532, 7.57, 24.45], [6.772, 5.086, 22.696], [4.355, 7.968, 15.834], [8.521, 0.954, 22.973], [1.522, 6.193, 22.971], [5.232, 5.271, 18.897], [5.016, 2.316, 24.455], [7.088, 4.265, 19.642], [5.028, 7.567, 24.448], [8.522, 4.764, 24.506], [10.272, 5.08, 22.686], [5.112, 6.412, 20.857], [6.778, 8.864, 24.078], [10.268, 3.61, 24.078], [1.524, 10.007, 24.492], [6.806, 4.271, 15.3], [0.909, 3.54, 14.456], [6.287, 2.16, 11.063], [10.18, 6.646, 18.722], [8.982, 4.349, 13.621], [1.609, 10.042, 16.98], [1.585, 0.654, 14.4], [2.794, 5.218, 15.43], [3.301, 1.144, 12.55], [4.784, 3.521, 19.893], [9.988, 2.889, 16.574], [7.801, 5.987, 11.899], [8.612, 9.042, 20.765], [3.307, 8.91, 18.61], [5.648, 8.132, 14.557], [7.207, 1.461, 15.714], [9.817, 8.39, 16.235], [2.601, 8.411, 16.486]]}, "run_times": ["melt and quench of 2 cells with the learned potential PET-MAD, 64 runs (162 atoms): 2,388 to 5,431 s each on 4 vCPUs (AMD EPYC, Intel Xeon).", "r²SCAN relaxation, 127 runs (162 atoms): 102 to 823 s each on 16 vCPUs (AMD EPYC, Intel Xeon).", "HSE06 single point, 4 runs (162 atoms): 502 to 1,070 s each on 16 vCPUs (AMD EPYC, Intel Xeon)."]}